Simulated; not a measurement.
{"formula": "HfIr6Zn5", "space_group": "Cmmm", "property": "Mössbauer parameters", "of": {"nucleus": "193Ir"}, "method": {"name": "r²SCAN", "program": "dft", "known_error": "These runs use's own PAW data, which differ from the ground state's."}, "notes": ["Spin–orbit coupling is left out, which can move the gradients at and beside Hf and Ir. In our tests it moved some heavy elements' by next to nothing, and Bi's in Bi₂Se₃ by over half."], "caution": "Some of these results are doubtful; see the notes after them.", "values": {"sites": {"Ir1": {"isomer_shift_mm_per_s": -0.54, "quadrupole_splitting_mm_per_s": 0.56, "Vzz_1e21_V_per_m2": 3.39, "asymmetry": 0.66, "Vzz_axis": "along a"}, "Ir2": {"isomer_shift_mm_per_s": -0.91, "quadrupole_splitting_mm_per_s": 0.44, "Vzz_1e21_V_per_m2": 2.62, "asymmetry": 0.78, "Vzz_axis": "at 29° to its shortest bond (to Zn)"}}, "mean_isomer_shift_mm_per_s": -0.79}, "structure": {"cell": {"a": 4.311, "b": 12.875, "c": 6.112}, "sites": [["Hf", "2a", 0, 0, 0], ["Ir", "4l", 0, 0.5, 0.2616], ["Ir", "8n", 0, 0.1714, 0.255], ["Zn", "2d", 0, 0, 0.5], ["Zn", "4i", 0, 0.335, 0], ["Zn", "4j", 0, 0.3353, 0.5]], "relaxed_in": "r²SCAN", "starting_structure": "a calculated one from the Alexandria database"}, "ground_state": {"method": "r²SCAN", "program": "dft", "energy_above_hull_meV_per_atom": 62, "magnetic_order": "none"}, "notes_on_the_results": {"notes": ["The parameters are for atoms at rest. Velocities are for the γ ray of 73 keV. The splitting has the sign of eQVzz, for the ground level's tabulated quadrupole moment Q of +751 mb (Stone, IAEA, INDC(NDS)-0833, 2021). A site's number counts its element's sites in the structure's order.", "At Ir1, a coarser mesh of k-points changes the quadrupole splitting by 0.07 mm/s.", "At Ir2, a coarser mesh of k-points changes the quadrupole splitting by 0.05 mm/s.", "By Löwdin's projections in the DFT code, Ir1's d orbitals hold 8.33 electrons, and dxy + dx²−y² − (dxz + dyz)/2 − dz² is +0.05, with z along the axis of Vzz; Ir2's d orbitals hold 8.36 electrons, and dxy + dx²−y² − (dxz + dyz)/2 − dz² is +0.05, with z along the axis of Vzz. These counts move charge from anions to cations, so they compare only between sites with like neighbours, and to about 0.03 electron. A positive imbalance makes Vzz more positive, but uneven p orbitals, which aren't counted, often outweigh it.", "The isomer shift is against Ir metal, from the density at the nucleus by a straight line that is fitted to the measured shifts of 7 sites. So few sites make the known error itself unsure, and five of them are complex ions, which we calculated in salts of our own choice."]}, "run_times": {"this_property": ["r²SCAN single point with electric field gradients (12 atoms, 1,050 k-points): 41 s on 4 vCPUs (Intel Xeon).", "r²SCAN single point with electric field gradients on a coarser k-mesh as a check (12 atoms, 540 k-points): 42 s on 4 vCPUs (Intel Xeon).", "r²SCAN single point (12 atoms, 540 k-points): 10 s on 16 vCPUs (AMD EPYC).", "Together these used 8.2 vCPU-minutes."]}}